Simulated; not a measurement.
{"formula": "NiSbSe4", "space_group": "P2/m", "property": "Bader charges", "method": {"name": "r²SCAN+rVV10, with Bader's analysis of the density", "program": "our DFT code", "known_error": "In our tests on over 100 crystals, our DFT code's and VASP's mean charges of an element differed by 0.01 e in the median, and by about 0.3 e at most, in perchlorates, where our DFT code's match a calculation with all the electrons."}, "notes": ["Sites are numbered by element in the order of the structure's list, and are given only where an element's atoms differ by 0.05 e or more.", "A Bader charge is not an oxidation state: in a salt it's usually smaller, and in an alloy it also counts how the atoms share the space.", "Our own script averages the atoms' charges, and gives any maximum of the density on a bond between two like atoms of a non-metal or metalloid to those atoms.", "Electrons between the atoms, as in an electride, count as an atom's unless the density has a maximum there.", "The values leave out spin–orbit coupling.", "The remaining notes are on the crystal's structure and ground state.", "Without a U, r²SCAN+rVV10 can turn an insulating sulfide or selenide with moments into a metal, as r²SCAN did GaV₄S₈ in our tests, though most such metals had no gap in HSE06 either."], "caution": "The crystal's structure or ground state is in some doubt; see the notes after the results.", "values": {"mean_charges_e": {"Ni": 0.57, "Sb": 1.19, "Se": -0.44}, "charges_of_unlike_sites_e": {"Se1": -0.47, "Se2": -0.41}, "mean_basin_volumes_Å3": {"Ni": 10.8, "Sb": 18.1, "Se": 27.1}}, "structure": {"cell": {"a": 6.298, "b": 3.669, "c": 6.246, "beta": 108.14}, "sites": [["Ni", "1a", 0, 0, 0], ["Sb", "1e", 0.5, 0.5, 0], ["Se", "2m", 0.2227, 0, 0.7435], ["Se", "2n", 0.2117, 0.5, 0.2354]], "relaxed_in": "r²SCAN+rVV10", "starting_structure": "a calculated one from the Alexandria database"}, "ground_state": {"method": "r²SCAN+rVV10", "program": "our DFT code", "energy_above_hull_meV_per_atom": 83, "magnetic_order": "antiferromagnetic", "kind_of_order_is_decided_in_this_method": false}, "notes_on_the_results": {"notes": ["The remaining notes are on the crystal's structure and ground state.", "The magnetic order is undecided, since the lowest states are too close to rank with confidence. DFT often gives a metal weak moments that the real one lacks, so this one's may not be real."]}, "run_times": {"this_property": ["Our DFT code, r²SCAN+rVV10 single point with Bader charges (12 atoms, 384 k-points, spin-polarised): 95 s on 16 vCPUs (Intel Xeon)."]}}